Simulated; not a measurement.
{"formula": "MoCrMn", "space_group": "Imma", "property": "plasma frequency and Fermi velocity", "method": {"name": "r²SCAN", "program": "The DFT code and BoltzTraP2 26.3.1", "known_error": "In our tests on 28 metals, its plasma frequencies missed the measured ones by 13% in the median and were mostly too high, most of all in the magnets Fe and FeSn, at 1.7 and 2.6 times the measured."}, "notes": ["BoltzTraP2 interpolated the bands from 1166 irreducible k-points. The sums over the Fermi surface are at 300 K, without spin–orbit coupling. The plasma frequency is Drude's, unscreened. All electrons are taken to have one mean free path λ, which isn't calculated. Correlations that make electrons heavier are left out.", "These are the figures of the magnetic order that is given, and can change much with that order.", "The remaining notes are on the crystal's structure and ground state.", "r²SCAN puts the magnetic metals Cr, Fe and Co too low in energy beside many of their compounds, so one that has been made can seem unstable, most of all where that element is among its competing phases.", "r²SCAN can give a metal moments that are too large, or that the real one lacks, and can choose the wrong order."], "caution": "The crystal's structure or ground state is in some doubt; see the notes after the results.", "values": {"plasma_frequency_eV": 3.31, "rms_fermi_velocity_1e5_m_per_s": 2.3, "resistivity_times_mean_free_path_1e-16_ohm_m2": 11.4, "lowest_plasma_frequency_eV": 2.78, "highest_plasma_frequency_eV": 3.88, "resistivity_times_mean_free_path_along_best_axis_1e-16_ohm_m2": 8.83, "resistivity_times_mean_free_path_along_worst_axis_1e-16_ohm_m2": 15.1, "spin_polarisation_of_current_percent": -4}, "structure": {"cell": {"a": 4.721, "b": 4.929, "c": 6.713}, "sites": [["Mo", "4e", 0, 0.25, 0.626], ["Cr", "4c", 0.25, 0.25, 0.25], ["Mn", "4a", 0, 0, 0]], "relaxed_in": "r²SCAN", "starting_structure": "a calculated one from the Alexandria database"}, "ground_state": {"method": "r²SCAN", "program": "dft", "energy_above_hull_meV_per_atom": 226, "magnetic_order": "ferrimagnetic", "kind_of_order_is_decided_in_this_method": false}, "notes_on_the_results": {"notes": ["The plasma frequency is 3.88 eV along a, 3.18 along b and 2.78 along c, with a root mean square of 3.31.", "The resistivity times λ is 8.83 × 10⁻¹⁶ Ω m² along a, 12.0 along b and 15.1 along c, with a harmonic mean of 11.4.", "The mean plasma frequency is 2.29 eV for the majority spin and 2.39 eV for the minority spin, which add in squares. In these sums the two spins have 0.47 and 0.56 states per eV and atom, with root-mean-square velocities of 2.36 and 2.26 × 10⁵ m/s. With one relaxation time, the current's spin polarisation is 4%, in favour of the minority spin.", "The remaining notes are on the crystal's structure and ground state.", "The magnetic order is undecided, since the lowest states are too close to rank with confidence."]}, "run_times": {"this_property": ["r²SCAN single point with band energies, 6 runs (6 atoms, 1,152 k-points, spin-polarised): from 17 s (bands at 171 k-points) to 23 s (bands at 320 k-points) on 16 vCPUs, summing to 1.9 min.", "BoltzTraP2, band interpolation and Boltzmann transport, 3 runs (6 atoms, 11 bands): from 8 s (171 irreducible k-points) to 12 s (1,166 irreducible k-points) on 4 vCPUs (AMD EPYC), summing to 30 s.", "Together these used 32 vCPU-minutes."]}}